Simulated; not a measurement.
{"formula": "GaAl3Sb4", "space_group": "P-43m", "property": "band gap", "method": {"name": "HSE06, without phonons or spin–orbit coupling, but for the values that name the coupling", "program": "dft", "known_error": "In our tests on 150 semiconductors to which it gave 1 to 4 eV, HSE06 missed the measured gap by 0.3 eV on average, and was up to about 1 eV too narrow in ionic ones."}, "notes": ["The change that spin–orbit coupling makes to the gap is from HSE06 made self-consistent with it.", "In our tests on 16 gaps under 4 eV, HSE06 with the coupling was 0.2 eV narrower than measured on average, and it can be 1 eV narrower in an ionic crystal."], "structure": {"cell": {"a": 6.146}, "sites": [["Ga", "1a", 0, 0, 0], ["Al", "3c", 0, 0.5, 0.5], ["Sb", "4e", 0.2494, 0.2494, 0.2494]], "relaxed_in": "r²SCAN+rVV10", "starting_structure": "an ordered model of a disordered alloy, made by putting other elements into a structure from the Materials Project or the Crystallography Open Database and relaxing it with the learned potential PET-OMat"}, "values": {"band_gap_eV": 1.12, "gap_type": "indirect", "valence_top_at": "Γ", "conduction_bottom_at": "R", "least_direct_gap_eV": 1.35, "least_direct_gap_at": "Γ", "band_gap_with_spin_orbit_eV": 0.9, "least_direct_gap_with_spin_orbit_eV": 1.12}, "ground_state": {"method": "r²SCAN+rVV10", "program": "dft", "energy_above_hull_meV_per_atom": 2, "band_gap_eV": 0.77, "band_gap_with_spin_orbit_eV": 0.56, "magnetic_order": "none"}, "run_times": {"this_property": ["HSE06 single point (8 atoms, 54 k-points): 10 s on 16 vCPUs (AMD EPYC).", "HSE06 single point with band energies (8 atoms, 3×3×3 k-mesh, bands at 1 k-point): 7 s on 16 vCPUs (AMD EPYC).", "HSE06+SOC single point with band energies (8 atoms, 3×3×3 k-mesh, bands at 1 k-point): 39 s on 16 vCPUs (AMD EPYC).", "Together these used 15 vCPU-minutes."]}}